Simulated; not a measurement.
{"material": "amorphous B₁O₀.₃₃N₀.₇₈ on Si", "family": "amorphous insulators on silicon, germanium and other cubic channels", "design": {"channel": "Si", "host": "B", "guest": null, "share": 0.2, "nitrogen": 0.7}, "what": "one periodic stack of amorphous B₁O₀.₃₃N₀.₇₈ and Si(001), with two interfaces", "formula": "B81N71O31Si88", "method": "A stack is periodic, with two abrupt interfaces on Si(001), and has no native oxide, interlayer, hydrogen or fixed charge. The insulator has just enough extra anions to take the electrons of the faces' cut bonds. The insulator was melted and quenched between the faces by the learned potential PET-MAD, with every mass set to 25 u, under restraints that keep the channel whole, its back bonds free of anions, the anions apart and the film unpolarised. Then r²SCAN relaxed it for up to about eight steps at one k-point, with the channel's inner planes held, and lined up the two sides by the potentials at their atoms. The insulator's edges are medians over 6 cells of the glass alone, which PET-MAD quenched and r²SCAN relaxed. They are from PBE0 with 1/ε∞ of exact exchange, in one snapshot of PET-MAD's zero-point and 300 K vibrations. The channel's edges are HSE06's at r²SCAN's lattice, with the valence edge raised as spin–orbit coupling raises r²SCAN's. The code is our DFT code, but for the channel's lattice and spin–orbit shift and the glass's ε∞, which are VASP's.", "check_against_measurements": {"summary": "This method failed its check, against internal photoemission from one group on 12 channels and photoemission from seven groups on silicon. Between channels, a change in the insulator's conduction edge over the channel's valence edge was 0.68 eV off (root mean square), where 0.5 was allowed and predicting no change gives 0.70. A change of insulator was 0.69 eV off for electrons, against 0.64, and 0.87 for holes, against 0.92. Without silica, both were about twice as far off as predicting no change. Against internal photoemission, the conduction edges of insulators other than silica lay 0.5 eV too low on silicon, on average, and 0.5 eV too high on germanium. Barriers for holes were 0.7 eV too high on average, and Al₂O₃'s and HfO₂'s on silicon 0.9 to 2.3 eV too high. Nine of the alloy channels weren't compared, SiGe among them. The channel's gap, which the barrier for electrons subtracts, is unchecked, as are the density, the permittivity and the bonds.", "properties": {}}, "caveats": ["The potential feels no long-range field, and it sets where the ions near the interface end up, and so the interface's dipole. Melting eight pairs again in r²SCAN moved their mean barriers by up to 0.7 eV, and the standard errors leave that out.", "A stack has a gap if r²SCAN gives it over 0.3 eV at its one k-point. The others are averaged in, and the mean is unsound if they are the majority.", "By our own rule, a cell is partly crystallised if its cations' strongest Bragg peak is over half a perfect crystal's. Glassy ones have 0.15 to 0.4 of it, and some lie between.", "The hybrid's gaps of these glasses can miss those of real films by about 2 eV either way. Silica's is 9.9 eV against a measured 8.9 (Afanas'ev and Stesmans, 2000)."], "this_stack": {"electron_barrier_ev": null, "hole_barrier_ev": null, "r2scan_gap_at_one_k_point_ev": 0.017}, "mean_of_all_stacks": {"electron_barrier_ev": null, "hole_barrier_ev": null, "percent_with_a_gap": 0.0}, "partly_crystallised": false, "strongest_bragg_peak_of_the_cations": 0.16, "mean_atom_of_the_channel_faces": {"bonds_to_insulator_anions": 1.812, "bonds_to_insulator_cations": 0.062, "bonds_along_the_face": 0.125, "share_with_under_four_bonds": 0.125}, "largest_force_left_ev_angstrom": 0.053, "quench_ps": 14.1, "structure_from_learned_potential": {"lattice_angstrom": [[10.88, 0.0, 0.0], [0.0, 10.88, 0.0], [0.0, 0.0, 33.183]], "sites_fractional": [["Si", 0.0288, 0.9677, 0.4166], ["Si", 0.2948, 0.2912, 0.4084], ["Si", 0.0236, 0.5391, 0.4098], ["Si", 0.2579, 0.7125, 0.4067], ["Si", 0.4871, 0.0306, 0.4068], ["Si", 0.716, 0.201, 0.3982], ["Si", 0.4954, 0.5039, 0.4011], ["Si", 0.6929, 0.7116, 0.4156], ["Si", 0.1252, 0.3815, 0.3725], ["Si", 0.3786, 0.1475, 0.3619], ["Si", 0.1435, 0.866, 0.3688], ["Si", 0.373, 0.613, 0.3585], ["Si", 0.6365, 0.377, 0.3675], ["Si", 0.8949, 0.1098, 0.3746], ["Si", 0.6096, 0.8729, 0.3739], ["Si", 0.8652, 0.6348, 0.3732], ["Si", 0.0007, 0.2497, 0.331], ["Si", 0.2534, 0.0038, 0.3276], ["Si", 0.9989, 0.7525, 0.3296], ["Si", 0.2397, 0.4902, 0.3247], ["Si", 0.5105, 0.2612, 0.3243], ["Si", 0.7479, 0.9965, 0.3321], ["Si", 0.5009, 0.7526, 0.3268], ["Si", 0.7594, 0.5047, 0.3281], ["Si", 0.125, 0.125, 0.2869], ["Si", 0.375, 0.375, 0.2869], ["Si", 0.125, 0.625, 0.2869], ["Si", 0.375, 0.875, 0.2869], ["Si", 0.625, 0.125, 0.2869], ["Si", 0.875, 0.375, 0.2869], ["Si", 0.625, 0.625, 0.2869], ["Si", 0.875, 0.875, 0.2869], ["Si", 0.0, 0.0, 0.2459], ["Si", 0.25, 0.25, 0.2459], ["Si", 0.0, 0.5, 0.2459], ["Si", 0.25, 0.75, 0.2459], ["Si", 0.5, 0.0, 0.2459], ["Si", 0.75, 0.25, 0.2459], ["Si", 0.5, 0.5, 0.2459], ["Si", 0.75, 0.75, 0.2459], ["Si", 0.125, 0.375, 0.2049], ["Si", 0.375, 0.125, 0.2049], ["Si", 0.125, 0.875, 0.2049], ["Si", 0.375, 0.625, 0.2049], ["Si", 0.625, 0.375, 0.2049], ["Si", 0.875, 0.125, 0.2049], ["Si", 0.625, 0.875, 0.2049], ["Si", 0.875, 0.625, 0.2049], ["Si", 0.0, 0.25, 0.1639], ["Si", 0.25, 0.0, 0.1639], ["Si", 0.0, 0.75, 0.1639], ["Si", 0.25, 0.5, 0.1639], ["Si", 0.5, 0.25, 0.1639], ["Si", 0.75, 0.0, 0.1639], ["Si", 0.5, 0.75, 0.1639], ["Si", 0.75, 0.5, 0.1639], ["Si", 0.125, 0.125, 0.1229], ["Si", 0.375, 0.375, 0.1229], ["Si", 0.125, 0.625, 0.1229], ["Si", 0.375, 0.875, 0.1229], ["Si", 0.625, 0.125, 0.1229], ["Si", 0.875, 0.375, 0.1229], ["Si", 0.625, 0.625, 0.1229], ["Si", 0.875, 0.875, 0.1229], ["Si", 0.0042, 0.9963, 0.0822], ["Si", 0.2566, 0.2402, 0.083], ["Si", 0.0068, 0.491, 0.0806], ["Si", 0.2594, 0.7426, 0.0821], ["Si", 0.5033, 0.9963, 0.0809], ["Si", 0.7565, 0.2441, 0.0803], ["Si", 0.5075, 0.4956, 0.0825], ["Si", 0.7542, 0.7491, 0.0825], ["Si", 0.1367, 0.3575, 0.0402], ["Si", 0.3812, 0.1213, 0.0392], ["Si", 0.1453, 0.8811, 0.044], ["Si", 0.3811, 0.6121, 0.0402], ["Si", 0.6321, 0.3727, 0.0402], ["Si", 0.882, 0.1146, 0.0388], ["Si", 0.628, 0.8687, 0.0403], ["Si", 0.8827, 0.626, 0.0426], ["Si", 0.0385, 0.2042, 0.9978], ["Si", 0.252, 0.0037, 0.9948], ["Si", 0.0363, 0.7397, 0.0083], ["Si", 0.3048, 0.44, 0.0026], ["Si", 0.4688, 0.2852, 0.002], ["Si", 0.7436, 0.9985, 0.9967], ["Si", 0.5265, 0.7195, 0.0004], ["Si", 0.7391, 0.5225, 0.0015], ["N", 0.9686, 0.4839, 0.4534], ["B", 0.7108, 0.241, 0.7669], ["N", 0.2356, 0.4796, 0.9577], ["B", 0.2759, 0.4905, 0.9162], ["N", 0.2667, 0.9628, 0.58], ["O", 0.5864, 0.4435, 0.9308], ["B", 0.529, 0.9845, 0.572], ["N", 0.1284, 0.5249, 0.6675], ["B", 0.5133, 0.8523, 0.6831], ["B", 0.8658, 0.3839, 0.7401], ["B", 0.6541, 0.4504, 0.7411], ["N", 0.3192, 0.2513, 0.8504], ["B", 0.0434, 0.077, 0.7859], ["N", 0.1533, 0.7285, 0.6193], ["N", 0.9821, 0.1689, 0.5161], ["N", 0.9894, 0.3831, 0.6462], ["B", 0.322, 0.2724, 0.7085], ["O", 0.8647, 0.7496, 0.9114], ["B", 0.1367, 0.6658, 0.8393], ["N", 0.2507, 0.1958, 0.5804], ["N", 0.3107, 0.9449, 0.9504], ["B", 0.2011, 0.8266, 0.7156], ["B", 0.3191, 0.0897, 0.5813], ["N", 0.5493, 0.3348, 0.4902], ["N", 0.7805, 0.4864, 0.7399], ["B", 0.3612, 0.87, 0.5839], ["B", 0.0979, 0.4418, 0.6284], ["B", 0.9684, 0.0593, 0.5384], ["B", 0.0074, 0.5205, 0.8187], ["N", 0.2396, 0.95, 0.7149], ["B", 0.035, 0.6657, 0.7526], ["B", 0.4734, 0.3594, 0.4628], ["B", 0.2436, 0.4706, 0.6851], ["O", 0.0048, 0.1563, 0.6394], ["B", 0.6639, 0.3888, 0.9027], ["O", 0.1247, 0.2351, 0.8871], ["B", 0.856, 0.4009, 0.8647], ["O", 0.8292, 0.2659, 0.7532], ["B", 0.1328, 0.5571, 0.9683], ["N", 0.6779, 0.2555, 0.9073], ["B", 0.7758, 0.1912, 0.8847], ["N", 0.3068, 0.1416, 0.7088], ["B", 0.3961, 0.3273, 0.8255], ["N", 0.5575, 0.6272, 0.4277], ["B", 0.1326, 0.9649, 0.5831], ["B", 0.3212, 0.9807, 0.9077], ["N", 0.5303, 0.7328, 0.4931], ["N", 0.0527, 0.5599, 0.7786], ["B", 0.5322, 0.1428, 0.8103], ["O", 0.5004, 0.4391, 0.6338], ["B", 0.7387, 0.827, 0.7247], ["N", 0.2506, 0.7383, 0.6817], ["O", 0.1394, 0.6302, 0.4208], ["B", 0.9372, 0.278, 0.8267], ["N", 0.6569, 0.1284, 0.7884], ["B", 0.6655, 0.7398, 0.4955], ["N", 0.8108, 0.8314, 0.6866], ["O", 0.032, 0.0403, 0.8847], ["O", 0.0359, 0.5953, 0.8508], ["N", 0.9018, 0.8873, 0.856], ["O", 0.842, 0.0311, 0.6209], ["N", 0.6967, 0.6983, 0.7315], ["B", 0.5011, 0.9445, 0.8596], ["B", 0.9651, 0.0403, 0.6275], ["B", 0.35, 0.1238, 0.8554], ["B", 0.1078, 0.2415, 0.775], ["N", 0.7185, 0.923, 0.7509], ["N", 0.7539, 0.982, 0.4754], ["N", 0.7328, 0.4661, 0.8746], ["N", 0.9224, 0.6785, 0.7301], ["O", 0.1539, 0.6515, 0.9948], ["B", 0.4211, 0.8733, 0.9382], ["O", 0.4824, 0.79, 0.9594], ["O", 0.0728, 0.0, 0.5488], ["B", 0.6729, 0.0815, 0.464], ["O", 0.1437, 0.1021, 0.9837], ["B", 0.7335, 0.8148, 0.651], ["B", 0.7063, 0.5958, 0.8765], ["B", 0.7635, 0.0534, 0.5122], ["N", 0.4044, 0.4599, 0.8307], ["B", 0.6244, 0.7474, 0.8371], ["N", 0.1201, 0.124, 0.7538], ["O", 0.5874, 0.8706, 0.8417], ["O", 0.633, 0.6403, 0.9078], ["B", 0.5744, 0.6563, 0.7222], ["B", 0.9826, 0.3123, 0.9222], ["B", 0.0606, 0.8179, 0.6329], ["N", 0.6255, 0.3294, 0.754], ["N", 0.4052, 0.3959, 0.429], ["O", 0.3536, 0.7241, 0.4457], ["B", 0.9128, 0.0011, 0.8779], ["N", 0.8409, 0.0261, 0.5469], ["N", 0.6779, 0.1523, 0.5008], ["O", 0.0132, 0.546, 0.9577], ["B", 0.1251, 0.6675, 0.6616], ["N", 0.6768, 0.0861, 0.9577], ["N", 0.1661, 0.4173, 0.595], ["B", 0.0765, 0.4415, 0.7585], ["B", 0.9771, 0.2795, 0.5061], ["N", 0.4736, 0.8725, 0.5579], ["N", 0.9353, 0.4131, 0.8259], ["N", 0.7737, 0.7775, 0.6114], ["O", 0.9865, 0.7971, 0.9667], ["N", 0.0153, 0.1959, 0.8049], ["B", 0.6908, 0.0169, 0.7717], ["N", 0.5464, 0.6555, 0.8212], ["B", 0.605, 0.5653, 0.9388], ["N", 0.6743, 0.7626, 0.5388], ["B", 0.7308, 0.7688, 0.5759], ["B", 0.7786, 0.0223, 0.5856], ["B", 0.968, 0.4048, 0.4809], ["B", 0.26, 0.0745, 0.4439], ["B", 0.2108, 0.3055, 0.5875], ["N", 0.9889, 0.4091, 0.7239], ["N", 0.1608, 0.3568, 0.7715], ["B", 0.0072, 0.8751, 0.8301], ["N", 0.4765, 0.731, 0.7046], ["N", 0.8073, 0.92, 0.9554], ["O", 0.2663, 0.2013, 0.447], ["N", 0.8423, 0.2606, 0.8567], ["B", 0.8191, 0.8737, 0.4592], ["O", 0.2535, 0.6287, 0.8401], ["B", 0.5642, 0.1277, 0.6019], ["N", 0.0372, 0.9514, 0.795], ["N", 0.9387, 0.4154, 0.903], ["B", 0.7608, 0.0204, 0.9317], ["N", 0.4668, 0.0657, 0.8401], ["B", 0.8017, 0.6178, 0.7356], ["B", 0.9529, 0.267, 0.6302], ["N", 0.7466, 0.7566, 0.4623], ["N", 0.7464, 0.7046, 0.8515], ["B", 0.6203, 0.1954, 0.942], ["N", 0.4527, 0.0875, 0.5836], ["N", 0.3434, 0.5404, 0.701], ["B", 0.7896, 0.3056, 0.5722], ["N", 0.7119, 0.3303, 0.5447], ["B", 0.5404, 0.788, 0.5336], ["B", 0.2655, 0.7634, 0.6369], ["B", 0.8336, 0.7803, 0.8723], ["B", 0.9179, 0.7593, 0.6943], ["N", 0.2583, 0.0572, 0.8802], ["N", 0.016, 0.751, 0.6671], ["O", 0.5937, 0.2281, 0.6253], ["N", 0.4673, 0.2517, 0.7975], ["N", 0.928, 0.8795, 0.4384], ["B", 0.4403, 0.4686, 0.7184], ["O", 0.6109, 0.8305, 0.6566], ["O", 0.3689, 0.7896, 0.6155], ["O", 0.3614, 0.5681, 0.9002], ["B", 0.3084, 0.5248, 0.86], ["N", 0.1036, 0.7859, 0.8241], ["B", 0.4856, 0.5552, 0.8237], ["N", 0.1282, 0.7707, 0.7475], ["B", 0.4732, 0.6968, 0.4562], ["O", 0.3685, 0.0073, 0.4386], ["N", 0.978, 0.2489, 0.9552], ["N", 0.647, 0.0334, 0.586], ["O", 0.244, 0.3449, 0.6849], ["N", 0.4603, 0.9664, 0.6844], ["B", 0.3619, 0.6712, 0.6973], ["N", 0.4185, 0.3413, 0.7277], ["O", 0.51, 0.2349, 0.9574], ["B", 0.5413, 0.3361, 0.629], ["B", 0.1089, 0.8396, 0.7846], ["B", 0.1351, 0.1092, 0.885], ["O", 0.8675, 0.2705, 0.5991], ["N", 0.0529, 0.9426, 0.6186], ["B", 0.9201, 0.4817, 0.94], ["B", 0.2211, 0.3091, 0.8732], ["N", 0.8043, 0.0633, 0.894], ["O", 0.811, 0.4777, 0.9605], ["N", 0.6189, 0.6069, 0.9806], ["B", 0.3547, 0.0147, 0.6993], ["N", 0.6139, 0.1136, 0.4258], ["N", 0.4353, 0.9183, 0.8969], ["B", 0.886, 0.821, 0.9446], ["B", 0.4984, 0.303, 0.7595], ["N", 0.2225, 0.4345, 0.8808], ["B", 0.0216, 0.4345, 0.6845], ["B", 0.643, 0.2757, 0.5128], ["O", 0.1463, 0.0229, 0.4432], ["B", 0.2077, 0.0745, 0.7278], ["N", 0.5544, 0.5265, 0.7282]]}, "structure_after_r2scan": {"lattice_angstrom": [[10.88, 0.0, 0.0], [0.0, 10.88, 0.0], [0.0, 0.0, 33.183]], "sites_fractional": [["Si", 0.0285, 0.9628, 0.4198], ["Si", 0.287, 0.29, 0.4083], ["Si", 0.0195, 0.5388, 0.4094], ["Si", 0.2515, 0.7111, 0.4069], ["Si", 0.483, 0.0324, 0.4073], ["Si", 0.7127, 0.1998, 0.397], ["Si", 0.4882, 0.5032, 0.4025], ["Si", 0.6872, 0.7094, 0.4172], ["Si", 0.1215, 0.3818, 0.372], ["Si", 0.3741, 0.1474, 0.362], ["Si", 0.1396, 0.8659, 0.3694], ["Si", 0.3699, 0.6133, 0.3587], ["Si", 0.6308, 0.3783, 0.3678], ["Si", 0.895, 0.1095, 0.3758], ["Si", 0.6056, 0.872, 0.3751], ["Si", 0.8596, 0.6348, 0.3736], ["Si", 0.9989, 0.2479, 0.3308], ["Si", 0.2509, 0.002, 0.3278], ["Si", 0.9968, 0.751, 0.33], ["Si", 0.2389, 0.4895, 0.3246], ["Si", 0.508, 0.2592, 0.3244], ["Si", 0.7455, 0.996, 0.3333], ["Si", 0.4999, 0.7521, 0.327], ["Si", 0.7571, 0.5034, 0.3281], ["Si", 0.125, 0.125, 0.2869], ["Si", 0.375, 0.375, 0.2869], ["Si", 0.125, 0.625, 0.2869], ["Si", 0.375, 0.875, 0.2869], ["Si", 0.625, 0.125, 0.2869], ["Si", 0.875, 0.375, 0.2869], ["Si", 0.625, 0.625, 0.2869], ["Si", 0.875, 0.875, 0.2869], ["Si", 0.0, 0.0, 0.2459], ["Si", 0.25, 0.25, 0.2459], ["Si", 0.0, 0.5, 0.2459], ["Si", 0.25, 0.75, 0.2459], ["Si", 0.5, 0.0, 0.2459], ["Si", 0.75, 0.25, 0.2459], ["Si", 0.5, 0.5, 0.2459], ["Si", 0.75, 0.75, 0.2459], ["Si", 0.125, 0.375, 0.2049], ["Si", 0.375, 0.125, 0.2049], ["Si", 0.125, 0.875, 0.2049], ["Si", 0.375, 0.625, 0.2049], ["Si", 0.625, 0.375, 0.2049], ["Si", 0.875, 0.125, 0.2049], ["Si", 0.625, 0.875, 0.2049], ["Si", 0.875, 0.625, 0.2049], ["Si", 0.0, 0.25, 0.1639], ["Si", 0.25, 0.0, 0.1639], ["Si", 0.0, 0.75, 0.1639], ["Si", 0.25, 0.5, 0.1639], ["Si", 0.5, 0.25, 0.1639], ["Si", 0.75, 0.0, 0.1639], ["Si", 0.5, 0.75, 0.1639], ["Si", 0.75, 0.5, 0.1639], ["Si", 0.125, 0.125, 0.1229], ["Si", 0.375, 0.375, 0.1229], ["Si", 0.125, 0.625, 0.1229], ["Si", 0.375, 0.875, 0.1229], ["Si", 0.625, 0.125, 0.1229], ["Si", 0.875, 0.375, 0.1229], ["Si", 0.625, 0.625, 0.1229], ["Si", 0.875, 0.875, 0.1229], ["Si", 0.9996, 0.0016, 0.0817], ["Si", 0.2537, 0.242, 0.0838], ["Si", 0.002, 0.4956, 0.0813], ["Si", 0.2543, 0.7473, 0.0815], ["Si", 0.4993, 0.9993, 0.0811], ["Si", 0.7517, 0.2484, 0.0808], ["Si", 0.5011, 0.501, 0.0831], ["Si", 0.7519, 0.7509, 0.0828], ["Si", 0.1361, 0.3668, 0.0428], ["Si", 0.373, 0.1227, 0.0394], ["Si", 0.1328, 0.8811, 0.0428], ["Si", 0.3785, 0.62, 0.0396], ["Si", 0.6206, 0.3737, 0.042], ["Si", 0.8774, 0.125, 0.038], ["Si", 0.6263, 0.8737, 0.0412], ["Si", 0.8728, 0.6233, 0.0423], ["Si", 0.0362, 0.2231, 0.9989], ["Si", 0.2356, 0.0114, 0.9958], ["Si", 0.0202, 0.7383, 0.0075], ["Si", 0.2991, 0.4485, 0.0035], ["Si", 0.4571, 0.2896, 0.004], ["Si", 0.7373, 0.0074, 0.9984], ["Si", 0.5261, 0.7274, 0.0006], ["Si", 0.7298, 0.5138, 0.0024], ["N", 0.9615, 0.4811, 0.4524], ["B", 0.6795, 0.2466, 0.7641], ["N", 0.2224, 0.4784, 0.9588], ["B", 0.2577, 0.4969, 0.9172], ["N", 0.252, 0.976, 0.5825], ["O", 0.5722, 0.4519, 0.9329], ["B", 0.5139, 0.9906, 0.5732], ["N", 0.0964, 0.533, 0.6659], ["B", 0.4813, 0.8522, 0.6803], ["B", 0.832, 0.3901, 0.7367], ["B", 0.6199, 0.4547, 0.7388], ["N", 0.2943, 0.2592, 0.8513], ["B", 0.0124, 0.0824, 0.7831], ["N", 0.1209, 0.7331, 0.6169], ["N", 0.9565, 0.1417, 0.503], ["N", 0.9592, 0.392, 0.6432], ["B", 0.2903, 0.2797, 0.7063], ["O", 0.8445, 0.7631, 0.9102], ["B", 0.1116, 0.6773, 0.8393], ["N", 0.2427, 0.2098, 0.582], ["N", 0.2963, 0.951, 0.9521], ["B", 0.1652, 0.8314, 0.7129], ["B", 0.3081, 0.1005, 0.5831], ["N", 0.5316, 0.325, 0.491], ["N", 0.7465, 0.4915, 0.7374], ["B", 0.3413, 0.8773, 0.5835], ["B", 0.0689, 0.4523, 0.6271], ["B", 0.9518, 0.0565, 0.536], ["B", 0.9843, 0.5303, 0.8186], ["N", 0.2003, 0.9566, 0.7124], ["B", 0.0004, 0.6718, 0.7502], ["B", 0.4596, 0.3545, 0.4631], ["B", 0.2112, 0.4775, 0.6833], ["O", 0.9879, 0.166, 0.6394], ["B", 0.6471, 0.397, 0.9043], ["O", 0.1052, 0.2421, 0.8919], ["B", 0.836, 0.4059, 0.8661], ["O", 0.7992, 0.2736, 0.7517], ["B", 0.1126, 0.5494, 0.9693], ["N", 0.6586, 0.2627, 0.908], ["B", 0.7515, 0.1977, 0.8846], ["N", 0.2737, 0.1479, 0.706], ["B", 0.3697, 0.3371, 0.8255], ["N", 0.5498, 0.6267, 0.4292], ["B", 0.1178, 0.981, 0.5851], ["B", 0.305, 0.9875, 0.9094], ["N", 0.5192, 0.7443, 0.4924], ["N", 0.0175, 0.5659, 0.7772], ["B", 0.5046, 0.1529, 0.8099], ["O", 0.4884, 0.4338, 0.6407], ["B", 0.7044, 0.8326, 0.7238], ["N", 0.2191, 0.7448, 0.6793], ["O", 0.1336, 0.6299, 0.4214], ["B", 0.9109, 0.2831, 0.8255], ["N", 0.6268, 0.1365, 0.7872], ["B", 0.6541, 0.7477, 0.4959], ["N", 0.78, 0.8415, 0.6869], ["O", 0.0095, 0.049, 0.8864], ["O", 0.0121, 0.6045, 0.8505], ["N", 0.8781, 0.899, 0.8545], ["O", 0.8246, 0.0414, 0.6216], ["N", 0.6635, 0.7039, 0.7296], ["B", 0.4807, 0.9536, 0.8597], ["B", 0.948, 0.0501, 0.6276], ["B", 0.3278, 0.1318, 0.8566], ["B", 0.0721, 0.2468, 0.7729], ["N", 0.6804, 0.9276, 0.7501], ["N", 0.7468, 0.9784, 0.4751], ["N", 0.7192, 0.4754, 0.8772], ["N", 0.8891, 0.6832, 0.7279], ["O", 0.1349, 0.6475, 0.9947], ["B", 0.4086, 0.8812, 0.9394], ["O", 0.4739, 0.8013, 0.9612], ["O", 0.0627, 0.0287, 0.5516], ["B", 0.6644, 0.0765, 0.4644], ["O", 0.131, 0.1147, 0.9828], ["B", 0.7063, 0.828, 0.651], ["B", 0.6886, 0.6054, 0.8773], ["B", 0.7494, 0.0468, 0.5128], ["N", 0.376, 0.4693, 0.8308], ["B", 0.6017, 0.7552, 0.8369], ["N", 0.0818, 0.133, 0.7497], ["O", 0.5646, 0.8789, 0.8416], ["O", 0.615, 0.649, 0.9086], ["B", 0.5422, 0.6604, 0.7204], ["B", 0.0085, 0.3053, 0.915], ["B", 0.0307, 0.8246, 0.6309], ["N", 0.5928, 0.3321, 0.7506], ["N", 0.3941, 0.3964, 0.4292], ["O", 0.3434, 0.725, 0.446], ["B", 0.89, 0.009, 0.8773], ["N", 0.8279, 0.0221, 0.5473], ["N", 0.6573, 0.1403, 0.5022], ["O", 0.9948, 0.5309, 0.9594], ["B", 0.092, 0.6757, 0.6594], ["N", 0.6688, 0.0993, 0.9608], ["N", 0.1426, 0.4255, 0.5951], ["B", 0.0393, 0.4504, 0.7557], ["B", 0.9528, 0.2507, 0.4915], ["N", 0.4558, 0.8804, 0.5585], ["N", 0.9174, 0.4193, 0.8278], ["N", 0.7488, 0.7895, 0.6124], ["O", 0.9689, 0.7949, 0.9662], ["N", 0.9885, 0.1994, 0.8047], ["B", 0.6572, 0.0236, 0.7704], ["N", 0.5213, 0.6634, 0.8223], ["B", 0.5951, 0.5732, 0.9399], ["N", 0.6592, 0.7752, 0.5388], ["B", 0.7139, 0.7782, 0.5761], ["B", 0.7648, 0.0239, 0.586], ["B", 0.9517, 0.3849, 0.4729], ["B", 0.2577, 0.071, 0.445], ["B", 0.1959, 0.3178, 0.5877], ["N", 0.9557, 0.4174, 0.7209], ["N", 0.1207, 0.3638, 0.7701], ["B", 0.981, 0.8836, 0.8277], ["N", 0.446, 0.734, 0.701], ["N", 0.7978, 0.9309, 0.9565], ["O", 0.2539, 0.1981, 0.4461], ["N", 0.8153, 0.2678, 0.8551], ["B", 0.8139, 0.8707, 0.4601], ["O", 0.2285, 0.6413, 0.8422], ["B", 0.5556, 0.1328, 0.6024], ["N", 0.0079, 0.9581, 0.7925], ["N", 0.9222, 0.3948, 0.9028], ["B", 0.7475, 0.031, 0.9333], ["N", 0.4437, 0.0762, 0.8412], ["B", 0.7683, 0.6228, 0.7329], ["B", 0.9391, 0.2733, 0.626], ["N", 0.7414, 0.7538, 0.4638], ["N", 0.724, 0.7136, 0.8514], ["B", 0.606, 0.2035, 0.9436], ["N", 0.4403, 0.095, 0.5865], ["N", 0.31, 0.5466, 0.6995], ["B", 0.7865, 0.302, 0.567], ["N", 0.6945, 0.3245, 0.5443], ["B", 0.5254, 0.7997, 0.5333], ["B", 0.2345, 0.7664, 0.6337], ["B", 0.811, 0.7915, 0.8712], ["B", 0.8867, 0.7674, 0.6928], ["N", 0.2386, 0.0647, 0.8826], ["N", 0.9837, 0.7592, 0.6654], ["O", 0.5894, 0.2288, 0.6274], ["N", 0.4394, 0.2623, 0.7975], ["N", 0.9265, 0.8747, 0.4411], ["B", 0.4057, 0.4745, 0.7177], ["O", 0.5823, 0.8495, 0.6556], ["O", 0.3397, 0.7886, 0.6129], ["O", 0.341, 0.5744, 0.901], ["B", 0.2839, 0.5358, 0.8607], ["N", 0.0785, 0.7948, 0.8226], ["B", 0.4594, 0.5634, 0.8229], ["N", 0.0954, 0.7749, 0.7455], ["B", 0.4641, 0.7012, 0.4563], ["O", 0.3702, 0.01, 0.4408], ["N", 0.9915, 0.3001, 0.9569], ["N", 0.6334, 0.0367, 0.586], ["O", 0.2112, 0.3518, 0.6831], ["N", 0.4159, 0.9608, 0.6842], ["B", 0.3289, 0.6764, 0.6946], ["N", 0.382, 0.3474, 0.7279], ["O", 0.4951, 0.2417, 0.9589], ["B", 0.5337, 0.3341, 0.6332], ["B", 0.0787, 0.845, 0.7824], ["B", 0.1151, 0.1097, 0.887], ["O", 0.8807, 0.2719, 0.5886], ["N", 0.0344, 0.9516, 0.6189], ["B", 0.9188, 0.4274, 0.9488], ["B", 0.2023, 0.32, 0.8741], ["N", 0.7847, 0.0727, 0.8948], ["O", 0.8012, 0.4372, 0.9676], ["N", 0.6202, 0.6134, 0.9814], ["B", 0.3137, 0.0218, 0.6969], ["N", 0.6121, 0.1147, 0.4254], ["N", 0.4193, 0.9283, 0.8982], ["B", 0.8698, 0.8279, 0.9441], ["B", 0.4668, 0.3087, 0.7583], ["N", 0.1966, 0.4439, 0.882], ["B", 0.9894, 0.4436, 0.6815], ["B", 0.6258, 0.2653, 0.5134], ["O", 0.1482, 0.0103, 0.4464], ["B", 0.1708, 0.0837, 0.7243], ["N", 0.5188, 0.5327, 0.7287]]}, "definitions": "The barrier for holes is the channel's valence edge less the insulator's, and that for electrons is the insulator's conduction edge less the channel's. By our own rule, the glass's valence edge passes over one filled level for every 20 anions, which in oxides usually puts it 0.2 to 0.7 eV under the highest, and with nitrogen can put it further. Its conduction edge passes over up to as many empty levels that are spread over fewer than ten atoms.", "notes_on_the_results": {"why_null": "Most of this design's stacks have no gap, so charge can cross their interfaces and pin the line-up. The mean barriers are left null, as are those of each stack with no gap."}, "run_times": ["r²SCAN and HSE06 on the channel's crystal in our DFT code (8 atoms): 26 s on 16 vCPUs (Intel Xeon).", "melt, quench and vibrations of the glass with PET-MAD, 6 runs (150 atoms): 3,141 to 7,347 s each on 4 vCPUs (AMD EPYC).", "r²SCAN relaxation of the glass in our DFT code, 6 runs (150 atoms): 185 to 853 s each on 16 vCPUs (AMD EPYC, Intel Xeon).", "levels of the glass in our DFT code, once with HSE06 and twice with dielectric-dependent PBE0, 6 runs (150 atoms): 237 to 1,122 s each on 16 vCPUs (AMD EPYC, Intel Xeon).", "melt and quench of the insulator on the channel with PET-MAD, 10 runs (271 atoms): 651 to 1,936 s each on 16 vCPUs (AMD EPYC, Intel Xeon).", "r²SCAN relaxation of the stack in our DFT code, 10 runs (271 atoms): 201 to 418 s each on 16 vCPUs (Intel Xeon)."]}